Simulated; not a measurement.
{"subject": "Diffusion of one Ni adatom at a B step (with a triangular microfacet) of Co(0001)", "series": ["Adatoms at a B step (with a triangular microfacet) of Co(0001), in which the adatom changes", "Ni adatoms at a B step (with a triangular microfacet) of metals' close-packed faces, in which the substrate's metal changes"], "substrate": "The cell has Co₁₀₈ and one adatom, in 7.55 × 17.90 Å at 90°, and is 24.6 Å high. It was cut from the hcp crystal (a = 2.516 Å in RPBE, and r²SCAN+rVV10's c/a of 1.626), with close-packed rows along x, and its lowest 54 atoms are held. The slab is the vicinal (1 0 -1 8) face, whose straight steps have no kinks and lie only four or five rows apart. In RPBE the slab's moments of over 0.3 μB are all parallel. The clean slab was relaxed in each semilocal method, also from one random shake, which found nothing lower by over 0.02 eV. No other reconstruction was tried, whatever the real face does.", "method": {"RPBE": "Plane-wave PAW in the DFT code, with a cutoff of 420 eV (the middle of a smooth one), 4 × 2 k-points shifted off Γ, Gaussian smearing of 0.15 eV extrapolated to zero, and a dipole correction. Spin is collinear, with a free moment. Each site and saddle is converged to 0.03 eV/Å on DFT's own forces, and each saddle's DFT curvature along its path is negative or nearly zero, unless a doubt says otherwise. Forces had an SCF tolerance of 1e-6 eV an atom, which is looser than the default. Each energy had the default, and the program's search for lower electronic states. In a magnetic slab that search keeps the order of the slab's moments.", "r²SCAN+rVV10": "Converged in the same way at its own lattice constant (-2.1%), with a cutoff of 510 eV. It had a search of its own, from RPBE's paths.", "search": "The learned potential PET-OMat-S v1.0.0, corrected to this case's 37 RPBE points, proposed the structures. From 16 unlike places it found 7 sites and traced 6 paths between sites, and 3 exchanges with one surface atom, of which DFT followed the lowest if it came within about 0.6 eV of the hops. Every energy here is DFT's, but which sites a saddle joins, and the stability of each point in other directions, rest on that corrected potential.", "left_out": "The energies have no zero-point or thermal part, and no spin–orbit coupling. The cell is neutral, and the surface has no defects but those named."}, "known_errors": ["Against 5 measured barriers along steps, r²SCAN+rVV10's median error is 35% (0.27 eV), and against 10 measured Ehrlich–Schwoebel barriers it is 0.15 eV (120% of their mean size), with 0.68 eV the worst. PBEsol's are 39% and 136%, and RPBE's 30% and 98%. Always guessing the median measured value would err by 18% and 0.05 eV (44%), so both miss our marks. It was noticed afterwards that one measured descent probably counts from a trap at the step's brink. Counted so, r²SCAN+rVV10's median error falls to 0.10 eV (85%), which still misses. Real steps have kinks, at which descent can be easier. On flat faces, mostly of metals, r²SCAN+rVV10's barriers have a median error of 26% against 87 measurements, which misses our mark of 20%.", "Against 26 measured adsorption energies of metal atoms, nearly all on metals, r²SCAN+rVV10's median error is 26% (0.53 eV; always guessing the measured median gives 15%), and it binds too strongly in 21. That misses our mark of 10%.", "A harder search from other starts, begun on another potential, was made for 7 random cases of this sort (1 slower one had not ended, and may do worse). It changed none of 27 barriers by over 0.03 eV, and 1 more had a value in only one of the searches. Rearranged structures are only met by chance, and it met one over 0.1 eV below the usual search's lowest in none of those cases.", "In 4 random cases at steps, one more layer with a finer k-mesh and more vacuum changed barriers by a mean of 0.02 eV (4% of their mean size) and at most 0.05 eV, and adsorption energies by a mean of 0.01 eV (1% or less of their mean size) and at most 0.01 eV. It changed one case's Ehrlich–Schwoebel barriers by more, from +0.09 to -0.06 eV by a hop, and from -0.07 to -0.16 by exchange. Wider terraces weren't tried. "], "meanings": "An adsorption energy is from the clean slab and the free atom, and is negative where the atom binds. The terrace's hop runs along the step, between the first and second rows behind the edge's own. A barrier for descending counts from the lowest site at the brink, or from the terrace's if the brink has none. An Ehrlich–Schwoebel barrier is the descent's saddle less that of the terrace's hop. In an exchange the adatom takes the place of an atom of the edge, and pushes it out to the step's foot. Exchange on the terrace and along the foot isn't covered, though on some (100) faces it is the terrace's easier move.", "energies_eV": {"barrier for hopping on the terrace": {"RPBE": 0.123, "r²SCAN+rVV10": 0.03}, "barrier for hopping along the step's foot": {"RPBE": 0.314, "r²SCAN+rVV10": 0.308}, "barrier for descending by a hop": {"RPBE": 0.548, "r²SCAN+rVV10": 0.683}, "Ehrlich–Schwoebel barrier, by a hop": {"RPBE": 0.442, "r²SCAN+rVV10": 0.653}, "barrier for descending by exchange": {"RPBE": 0.242, "r²SCAN+rVV10": 0.046}, "Ehrlich–Schwoebel barrier, by exchange": {"RPBE": 0.136, "r²SCAN+rVV10": 0.015}, "energy at the step's foot, from the terrace": {"RPBE": -0.58, "r²SCAN+rVV10": -0.751}, "adsorption energy at the step's foot": {"RPBE": -3.872, "r²SCAN+rVV10": -4.5}}, "rates_per_second": {"about": "At 25, 100, 250 and 400 °C, for crossing one copy of that saddle from the site that its barrier counts from, by transition-state theory with no tunnelling or recrossing. Every method takes RPBE's prefactors, which treat the adatom alone, on a held slab, as a quantum harmonic oscillator. The prefactors haven't been checked against measurements, and an error of 0.1 eV in a barrier changes a rate 49-fold at 25 °C and 5.6-fold at 400 °C.", "hopping on the terrace": {"prefactor": "2.6e12, 2.6e12, 2.6e12, 2.6e12 (from vibrations of 3.0, 3.0 and 6.4 THz at the site, and 3.6 and 6.4 THz across the saddle)", "RPBE": "2.2e10, 5.6e10, 1.7e11, 3.1e11", "r²SCAN+rVV10": "8.1e11, 1.0e12, 1.3e12, 1.5e12"}, "hopping along the step's foot": {"prefactor": "1.9e12, 1.9e12, 1.9e12, 1.9e12 (from vibrations of 2.6, 3.9 and 5.7 THz at the site, and 5.5 and 5.7 THz across the saddle)", "RPBE": "9.3e6, 1.1e8, 1.8e9, 8.5e9", "r²SCAN+rVV10": "1.2e7, 1.3e8, 2.0e9, 9.4e9"}, "descending by a hop": {"prefactor": "2.3e12, 2.3e12, 2.3e12, 2.3e12 (from vibrations of 2.9, 3.0 and 6.4 THz at the site, and 3.8 and 6.4 THz across the saddle)", "RPBE": "1.3e3, 9.2e4, 1.2e7, 1.8e8", "r²SCAN+rVV10": "6.6e0, 1.4e3, 6.1e5, 1.8e7"}, "descending by exchange": {"prefactor": "2.6e12, 2.6e12, 2.6e12, 2.6e12 (assumed to be that for hopping on the terrace, so these rates may be tenfold off or more)", "note": "The barrier is under 3 kT from 25 °C in r²SCAN+rVV10. The motion is then no longer by separate hops, and the rate is only a scale.", "RPBE": "2.1e8, 1.4e9, 1.2e10, 4.0e10", "r²SCAN+rVV10": "4.3e11, 6.2e11, 9.3e11, 1.2e12"}}, "sites_and_saddles_in_RPBE": {"terrace site": {"nearest_neighbours_A": "2 Co at 2.31, 1 Co at 2.32", "distance_beyond_the_edge's_row_A": -3.57, "height_over_the_edge's_row_A": 1.87, "most_displaced_atom_of_the_slab": "Co, by 0.07 Å", "adatom's_Bader_charge_e": -0.05, "adatom's_Hirshfeld_moment_muB_along_the_top_layer's": 0.96, "change_in_the_work_function_eV": -0.21, "atoms_around_the_adatom_A": "Ni 0.00 0.00 0.00; Co 0.00 1.86 -1.38; Co -1.30 -0.32 -1.89; Co 1.30 -0.32 -1.89; Co 0.00 -2.41 -2.38; Co -2.51 1.80 -1.41; Co 2.52 1.80 -1.41; Co 0.00 0.86 -3.66"}, "saddle on the terrace": {"energy_over_the_terrace_site_eV": 0.123, "nearest_neighbours_A": "2 Co at 2.27, 1 Co at 2.62", "distance_beyond_the_edge's_row_A": -3.14, "height_over_the_edge's_row_A": 1.88, "most_displaced_atom_of_the_slab": "Co, by 0.13 Å", "adatom's_Bader_charge_e": -0.05, "adatom's_Hirshfeld_moment_muB_along_the_top_layer's": 0.97, "change_in_the_work_function_eV": -0.22, "adatom's_rough_share_of_the_motion_along_the_path": 0.95, "atoms_around_the_adatom_A": "Ni 0.00 0.00 0.00; Co 0.78 1.47 -1.53; Co -0.59 -0.77 -2.06; Co -1.75 1.34 -1.43; Co 1.94 -0.71 -1.94; Co -0.52 3.50 -1.11; Co -3.07 -0.71 -2.02; Co 0.71 -2.84 -2.50; Co 3.27 1.40 -1.53; Co 0.72 0.45 -3.78"}, "site at the brink": {"energy_over_the_terrace_site_eV": 0.017, "nearest_neighbours_A": "3 Co at 2.32", "distance_beyond_the_edge's_row_A": -1.33, "height_over_the_edge's_row_A": 1.84, "most_displaced_atom_of_the_slab": "Co, by 0.06 Å", "adatom's_Bader_charge_e": -0.08, "adatom's_Hirshfeld_moment_muB_along_the_top_layer's": 0.95, "change_in_the_work_function_eV": -0.19, "atoms_around_the_adatom_A": "Ni 0.00 0.00 0.00; Co -1.30 -0.40 -1.88; Co 1.30 -0.40 -1.88; Co 0.00 1.78 -1.49; Co -2.51 1.71 -1.46; Co 2.52 1.71 -1.46; Co 0.00 -2.48 -2.38; Co 0.00 0.80 -3.66"}, "saddle of the descent by a hop": {"energy_over_the_terrace_site_eV": 0.565, "nearest_neighbours_A": "2 Co at 2.24", "distance_beyond_the_edge's_row_A": 1.01, "height_over_the_edge's_row_A": 1.53, "most_displaced_atom_of_the_slab": "Co, by 0.06 Å", "adatom's_Bader_charge_e": -0.07, "adatom's_Hirshfeld_moment_muB_along_the_top_layer's": 0.97, "change_in_the_work_function_eV": -0.13, "adatom's_rough_share_of_the_motion_along_the_path": 0.96, "atoms_around_the_adatom_A": "Ni 0.00 0.00 0.00; Co 1.31 -0.65 -1.70; Co -1.32 -0.65 -1.69; Co 0.00 0.61 -3.35; Co 0.00 -2.71 -2.12; Co 3.77 -0.63 -1.71; Co 1.26 2.71 -2.94; Co -1.26 2.71 -2.94"}, "saddle of the descent by exchange": {"energy_over_the_terrace_site_eV": 0.259, "nearest_neighbours_A": "1 Co at 2.27, 2 Co at 2.35", "distance_beyond_the_edge's_row_A": -0.76, "height_over_the_edge's_row_A": 1.49, "most_displaced_atom_of_the_slab": "Co, by 0.84 Å", "adatom's_Bader_charge_e": -0.13, "adatom's_Hirshfeld_moment_muB_along_the_top_layer's": 0.91, "change_in_the_work_function_eV": -0.11, "adatom's_rough_share_of_the_motion_along_the_path": 0.3, "atoms_around_the_adatom_A": "Ni 0.00 0.00 0.00; Co 0.00 1.92 -1.21; Co -1.27 -1.04 -1.68; Co 1.28 -1.04 -1.68; Co -2.45 1.05 -1.24; Co 2.46 1.05 -1.24; Co 0.00 0.21 -3.38; Co 0.00 -3.13 -2.19; Co -1.31 2.34 -3.04; Co 1.31 2.34 -3.04"}, "site at the step's foot": {"energy_over_the_terrace_site_eV": -0.58, "nearest_neighbours_A": "1 Co at 2.38, 2 Co at 2.43, 2 Co at 2.47", "distance_beyond_the_edge's_row_A": 2.18, "height_over_the_edge's_row_A": -0.02, "most_displaced_atom_of_the_slab": "Co, by 0.07 Å", "adatom's_Bader_charge_e": -0.1, "adatom's_Hirshfeld_moment_muB_along_the_top_layer's": 0.88, "change_in_the_work_function_eV": -0.04, "atoms_around_the_adatom_A": "Ni 0.00 0.00 0.00; Co 0.00 -0.91 -2.20; Co -1.28 1.22 -1.67; Co 1.28 1.22 -1.67; Co -1.26 -2.07 -0.46; Co 1.27 -2.07 -0.46; Co -2.52 -0.88 -2.13; Co 2.52 -0.88 -2.13; Co 0.00 3.32 -1.22; Co 0.00 0.97 -3.79"}, "saddle along the step's foot": {"energy_over_the_terrace_site_eV": -0.266, "nearest_neighbours_A": "2 Co at 2.27, 2 Co at 2.57", "distance_beyond_the_edge's_row_A": 2.11, "height_over_the_edge's_row_A": 0.01, "most_displaced_atom_of_the_slab": "Co, by 0.16 Å", "adatom's_Bader_charge_e": -0.02, "adatom's_Hirshfeld_moment_muB_along_the_top_layer's": 0.87, "change_in_the_work_function_eV": -0.06, "adatom's_rough_share_of_the_motion_along_the_path": 0.92, "atoms_around_the_adatom_A": "Ni 0.00 0.00 0.00; Co 0.00 -2.22 -0.49; Co 0.00 1.38 -1.80; Co -1.24 -0.80 -2.10; Co 1.24 -0.80 -2.10; Co -2.51 -2.03 -0.45; Co 2.51 -2.03 -0.45; Co -2.51 1.29 -1.68; Co 2.51 1.29 -1.68; Co -1.26 3.43 -1.26; Co 1.26 3.43 -1.26; Co 0.00 -2.99 -2.70; Co -1.27 1.04 -3.83; Co 1.27 1.04 -3.83"}}, "clean_surface": {"work_function_eV": {"RPBE": 4.44, "r²SCAN+rVV10": 4.71}, "largest_Hirshfeld_moment_of_an_atom_muB": {"RPBE": 1.9, "r²SCAN+rVV10": 2.01}}, "free_atom": {"moment_muB": {"RPBE": 2.0, "r²SCAN+rVV10": 2.0}}, "run_times": ["r²SCAN+rVV10 relaxation of a bulk metal in the DFT code (2 atoms): 14 s on 8 vCPUs (AMD EPYC).", "r²SCAN+rVV10 relaxation of a clean slab (108 atoms): 947 s on 16 vCPUs (AMD EPYC).", "RPBE relaxation of a bulk metal in the DFT code (2 atoms): 13 s on 8 vCPUs (AMD EPYC).", "RPBE relaxation of a clean slab, 2 runs (108 atoms): 73 to 461 s each on 16 vCPUs (AMD EPYC).", "search for sites and paths on the learned potential PET-OMat-S v1.0.0 (109 atoms): 243 s on 8 vCPUs (AMD EPYC).", "RPBE single points that steer the search in the DFT code, 7 runs (109 atoms): 243 to 772 s each on 16 vCPUs (AMD EPYC, Intel Xeon).", "search for sites and paths on the learned potential PET-OMat-S v1.0.0, corrected to the DFT points so far, 9 runs (109 atoms): 161 to 626 s each on 8 vCPUs (AMD EPYC, Intel Xeon).", "RPBE points that settle a minimum, and its search for lower states, in the DFT code, 4 runs (109 atoms): 657 to 1,589 s each on 16 vCPUs (Intel Xeon).", "RPBE points that settle a saddle, and its search for lower states, in the DFT code, 4 runs (109 atoms): 510 to 662 s each on 16 vCPUs (AMD EPYC).", "RPBE single point of a clean slab, with the search for lower states, in the DFT code (108 atoms): 435 s on 16 vCPUs (AMD EPYC).", "RPBE states of a free atom in the DFT code (1 atoms): 18 s on 8 vCPUs (AMD EPYC).", "RPBE single points for the adatom's vibrations in the DFT code, 6 runs (109 atoms): 667 to 2,102 s each on 16 vCPUs (AMD EPYC, Intel Xeon).", "r²SCAN+rVV10 single point of a clean slab, with the search for lower states, in the DFT code (108 atoms): 1,013 s on 16 vCPUs (AMD EPYC).", "r²SCAN+rVV10 states of a free atom in the DFT code (1 atoms): 150 s on 8 vCPUs (AMD EPYC).", "r²SCAN+rVV10 points that settle a minimum, and its search for lower states, in the DFT code, 3 runs (109 atoms): 536 to 1,102 s each on 32 vCPUs (AMD EPYC, Intel Xeon).", "r²SCAN+rVV10 points that settle a saddle, and its search for lower states, in the DFT code, 4 runs (109 atoms): 1,192 to 1,737 s each on 32 vCPUs (AMD EPYC).", "r²SCAN+rVV10 single points that steer the search in the DFT code, 3 runs (109 atoms): 16 to 35 s each on one H100.", "r²SCAN+rVV10 points that settle a saddle, and its search for lower states, in the DFT code, 2 runs (109 atoms): 87 to 121 s each on one H100.", "r²SCAN+rVV10 points that settle a minimum, and its search for lower states, in the DFT code, 2 runs (109 atoms): 73 to 94 s each on one H100."]}